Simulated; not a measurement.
{"formula": "BaGeS3", "space_group": "P2_1/c", "property": "band gap under pressure", "method": {"name": "r²SCAN+rVV10, from cells of slightly less and more volume with the shape and atoms relaxed, at 0 K", "program": "dft", "known_error": "In our tests of r²SCAN on nine mostly stiff crystals without moments, the gap's dE/d ln V was on average 1.0 eV from the measured one and its dE/dP 7 meV per GPa, though a soft crystal's error per GPa can be many times that."}, "notes": ["The remaining notes are on the crystal's structure and ground state.", "The gap in r²SCAN+rVV10 is typically 20 to 30% too narrow, by our tests."], "structure": {"cell": {"a": 15.248, "b": 5.764, "c": 13.397, "beta": 115.77}, "sites": [["Ba", "4e", 0.1365, 0.241, 0.106], ["Ba", "4e", 0.363, 0.7472, 0.4696], ["Ge", "4e", 0.0751, 0.6547, 0.3064], ["Ge", "4e", 0.4253, 0.1572, 0.7328], ["S", "4e", 0.0773, 0.2413, 0.8154], ["S", "4e", 0.1026, 0.7495, 0.4746], ["S", "4e", 0.1793, 0.7389, 0.2418], ["S", "4e", 0.3219, 0.2436, 0.5651], ["S", "4e", 0.3984, 0.2503, 0.8744], ["S", "4e", 0.4222, 0.7388, 0.2378]], "relaxed_in": "r²SCAN+rVV10", "starting_structure": "a calculated one from the Materials Project"}, "values": {"gap_slope_with_pressure_meV_per_GPa": -52.6, "gap_slope_with_log_volume_eV": 1.41, "least_direct_gap_slope_with_log_volume_eV": 1.2, "hydrostatic_bulk_modulus_GPa": 26.8}, "ground_state": {"method": "r²SCAN+rVV10", "program": "dft", "energy_above_hull_meV_per_atom": 0, "band_gap_eV": 2.73, "magnetic_order": "none"}, "notes_on_the_results": {"notes": ["With 2% less and more volume (steps of 0.02 in ln V), and the shape and atoms relaxed, the pressure changes by +0.56 and −0.51 GPa, which is a bulk modulus of 26.8 GPa. Each 1% of volume changes a by 0.70%, b by 0.11% and c by 0.05%, and the angles too.", "The r²SCAN+rVV10 gap changes by −25 meV when squeezed and by +31 meV when stretched, so dE/d ln V is 1.41 eV and dE/dP is −52.6 meV per GPa.", "The least direct gap changes by −22 meV when squeezed and by +26 meV when stretched, so its dE/d ln V is 1.20 eV and its dE/dP is −44.7 meV per GPa."]}, "run_times": {"this_property": ["r²SCAN+rVV10 relaxation in a fixed cell, 9 runs (40 atoms, 40 k-points): from 40 s (2 steps) to 69 s (5 steps) on 16 vCPUs (AMD EPYC), summing to 7.7 min.", "r²SCAN+rVV10 single point with band energies, 3 runs (40 atoms, 12 k-points, bands at 29 k-points): 37 to 42 s each on 16 vCPUs (AMD EPYC), summing to 1.9 min.", "Together these used 2.6 vCPU-hours."]}}